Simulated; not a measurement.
{"material": "amorphous SiO₂/largely crystalline HfO₂ with an oxide layer of 50% In and 50% Li", "family": "dipole layers between amorphous silica and largely crystalline hafnia", "design": {"dopant": "Li", "codopant": "In", "share": 50}, "added_cations_1e14_per_cm2": {"In": 3.63, "Li": 3.63}, "method": "Learned potentials made this structure. NEP89 quenched the two films, and PET-MAD relaxed them, and then, with every mass set to 25 u, melted the middle of the stack at 5000 K, held it at 3200 K for 4.5 ps, cooled it to 1400 K in 9 ps and then to 100 K, and relaxed it. r²SCAN at 500 eV (PAW, Γ point, dipole correction) then relaxed it for up to 12 steps, towards 0.12 eV/Å. Atoms tagged 0 stayed where the potentials put them, and those tagged 2 moved as one body. The undoped stacks' and crystalline oxides' values were calculated beforehand in the DFT code, with the same PAW files. A threshold shift is the vacuum step of a blank, which is the same stack with a layer of HfO₂, less this stack's.", "check_against_measurements": "This method missed its check: for six elements, differences between mean shifts were 0.32 V off, where 0.25 was allowed and predicting no change gives 0.44. That supports a large change's direction, and not its size. The other quantities are unchecked. No measured shift was compared for In. No measured shift was compared for Li.", "limits": "There is no silicon channel, gate metal or fixed charge, and the layer was put at the interface by hand. The potentials have no explicit long-range electrostatics. PET-MAD's energies favour large dipoles more than r²SCAN's do, so it probably exaggerates differences between layers. The slab's free faces can set its gap. The melt's height is fixed by an assumed volume for each oxide, which the added thickness mostly repeats.", "note": "This is one small glass. Its step scatters from glass to glass by 0.6 to 1.2 V, depending on the layer, so only the mean of many is a prediction. A state's shares are as the DFT code divides it among the atoms, and another division would give other shares.", "zero_of_the_shifts": "The blank only adds HfO₂ to HfO₂, which should shift nothing, yet its vacuum step lies 0.26 ± 0.05 V from that of the stack with no layer, for an unknown cause. So the zero of these shifts is unsure by about that much, and those from the blank were mostly more negative than the measured ones.", "threshold_shift_of_all_cells_V": {"mean": -0.662, "standard_error": 0.074, "cells": 127, "mean_from_the_stack_with_no_layer": -0.394}, "r2SCAN": {"vacuum_step_hafnia_less_silica_eV": -0.117, "slab_gap_eV": 2.695, "highest_filled_state_shares": {"Si": 0.0, "O": 0.93, "Hf": 0.02, "Li": 0.02, "In": 0.03}, "lowest_empty_state_shares": {"Si": 0.04, "O": 0.51, "Hf": 0.03, "Li": 0.05, "In": 0.38}, "threshold_shift_V": -1.256, "largest_force_left_eV_per_angstrom": 0.231, "dopants": {"In": {"effective_coordination_number": 4.47, "oxygen_bond_angstrom": 2.103, "share_of_its_oxygens_on_Si": 0.56, "share_of_its_oxygens_on_Hf": 0.44}, "Li": {"effective_coordination_number": 2.9, "oxygen_bond_angstrom": 1.961, "share_of_its_oxygens_on_Si": 0.69, "share_of_its_oxygens_on_Hf": 0.31}}, "Si_O_Si_bridges": 43, "oxygens_on_one_Si": 10, "O_O_bonds": 0}, "structure_from_the_learned_potentials": {"cell_angstrom": [10.5, 10.5, 28.0], "elements": "Si Si Si O Si O Si O O O O Si Si Si Si O O Si O Si Si O O Si O Si O O Si O O Si O Si O Si Si O Si Si Si O O O O O O O O Si O O O O Si O O O O O O O O O O O O O O O O O O Hf Hf O O O O O O O O O Hf O O O O O O O O Hf O O O Hf O Hf O O Hf O Hf Hf Hf O O O Hf O O Hf Hf O O Hf O O Hf Hf O O O Hf Hf O O Hf Hf O Hf O O O O Hf Hf O O Hf O O Li O In In Li O Li O Li O O O O In In O", "tags": "1011110001110111010111011010011010000100011100000101010010010000010101112111121121112221222121112212112211222222221122221121211112112121121212211111111111111111", "positions_angstrom": [[2.978, 7.081, 11.324], [4.583, 10.281, 6.077], [5.563, 5.965, 10.912], [8.326, 2.092, 12.032], [9.061, 8.87, 11.85], [8.204, 3.829, 10.051], [7.96, 3.932, 8.462], [3.571, 0.845, 5.319], [2.392, 4.998, 7.581], [1.955, 1.663, 19.052], [4.873, 4.628, 10.376], [6.617, 4.486, 14.776], [2.43, 1.911, 5.836], [6.806, 2.051, 12.641], [4.632, 3.04, 10.445], [3.013, 0.462, 9.7], [4.439, 0.126, 7.68], [2.069, 2.141, 12.057], [9.932, 1.533, 7.335], [8.386, 5.142, 10.988], [9.538, 1.31, 11.293], [4.568, 6.871, 11.829], [4.771, 2.489, 8.857], [3.296, 10.141, 11.078], [5.714, 2.343, 11.424], [3.667, 1.329, 8.481], [3.018, 6.532, 9.778], [2.744, 3.464, 5.408], [8.448, 7.494, 6.634], [5.858, 6.943, 9.616], [6.505, 0.672, 13.384], [3.612, 7.319, 6.364], [2.057, 6.507, 12.484], [7.721, 10.218, 5.895], [0.664, 5.128, 5.715], [2.115, 6.365, 8.412], [6.062, 6.389, 8.102], [9.632, 10.373, 12.037], [2.249, 4.91, 5.956], [8.604, 1.15, 8.189], [9.87, 1.815, 5.731], [3.091, 2.837, 10.951], [9.888, 8.374, 10.494], [8.609, 6.281, 9.845], [9.361, 3.34, 5.394], [0.924, 1.578, 5.266], [7.606, 2.42, 8.004], [9.434, 7.773, 7.911], [8.337, 8.736, 5.593], [9.808, 7.223, 9.361], [4.711, 6.505, 7.242], [4.598, 1.65, 15.476], [7.852, 10.403, 7.508], [7.448, 8.722, 11.729], [9.651, 4.77, 6.137], [9.295, 4.494, 7.71], [0.653, 6.391, 9.096], [6.132, 10.405, 5.55], [3.072, 6.178, 5.308], [9.504, 5.074, 12.088], [4.128, 8.732, 5.778], [7.008, 7.414, 7.327], [8.808, 6.131, 5.803], [6.715, 4.896, 8.092], [2.352, 7.602, 7.373], [9.691, 8.051, 13.099], [8.712, 0.802, 5.152], [2.527, 8.687, 11.238], [2.51, 1.845, 7.463], [9.089, 0.985, 9.732], [6.936, 5.573, 11.632], [2.165, 2.995, 13.421], [8.633, 1.668, 22.775], [3.081, 6.879, 18.659], [8.319, 0.018, 18.625], [10.048, 3.456, 17.24], [4.425, 10.178, 17.204], [8.603, 3.418, 20.82], [4.481, 6.92, 17.108], [7.063, 4.015, 16.283], [0.948, 8.654, 22.848], [4.511, 8.587, 19.177], [6.988, 6.968, 17.203], [0.003, 5.326, 14.922], [4.758, 5.156, 21.305], [8.637, 8.66, 22.784], [8.6, 10.407, 20.828], [2.03, 5.114, 18.482], [5.877, 3.409, 21.008], [3.387, 1.66, 22.787], [8.606, 6.918, 20.819], [4.509, 1.518, 19.054], [0.633, 6.912, 21.019], [3.14, 3.401, 18.672], [4.693, 3.448, 17.396], [9.732, 5.23, 19.213], [3.389, 8.651, 22.775], [7.347, 6.909, 22.401], [1.959, 8.629, 19.034], [10.013, 5.164, 21.306], [7.286, 8.715, 19.018], [9.866, 6.958, 17.181], [7.342, 3.414, 22.401], [3.354, 6.889, 20.827], [8.472, 6.874, 18.683], [3.095, 10.37, 18.734], [10.013, 8.659, 21.318], [3.348, 10.413, 20.83], [3.348, 3.4, 20.821], [3.387, 5.147, 22.781], [10.014, 1.661, 21.313], [0.946, 1.662, 22.843], [0.944, 5.162, 22.839], [7.345, 10.411, 22.409], [5.861, 8.627, 17.625], [0.517, 2.017, 11.466], [0.625, 3.411, 21.022], [2.098, 10.407, 22.418], [6.198, 8.657, 22.832], [0.626, 10.409, 21.035], [8.62, 3.509, 18.68], [5.797, 5.222, 17.458], [6.192, 5.16, 22.83], [1.74, 10.399, 17.139], [8.634, 5.168, 22.772], [0.744, 5.333, 16.708], [5.566, 1.472, 17.234], [7.259, 5.04, 18.808], [4.626, 8.57, 14.526], [2.097, 6.903, 22.412], [0.531, 8.703, 17.591], [1.842, 7.229, 16.912], [4.756, 1.661, 21.31], [9.766, 8.661, 19.166], [6.194, 1.666, 22.834], [9.748, 1.67, 19.181], [2.475, 5.196, 15.375], [4.765, 8.655, 21.308], [0.597, 1.639, 17.576], [5.872, 10.41, 21.024], [9.764, 10.449, 17.219], [2.097, 3.407, 22.409], [5.879, 6.906, 21.01], [4.497, 5.253, 19.158], [6.225, 8.84, 10.207], [7.255, 5.891, 14.358], [3.799, 6.733, 15.032], [5.834, 9.304, 13.004], [1.416, 4.939, 13.578], [2.662, 0.597, 12.254], [1.015, 8.117, 12.531], [7.313, 1.91, 18.394], [3.936, 10.35, 15.366], [6.9, 10.316, 17.083], [6.705, 3.306, 13.677], [2.058, 2.944, 16.853], [5.03, 4.916, 15.076], [9.131, 6.194, 13.78], [3.4, 3.285, 15.177], [4.859, 9.781, 11.204]]}, "structure_after_r2SCAN": {"cell_angstrom": [10.5, 10.5, 28.0], "elements": "Si Si Si O Si O Si O O O O Si Si Si Si O O Si O Si Si O O Si O Si O O Si O O Si O Si O Si Si O Si Si Si O O O O O O O O Si O O O O Si O O O O O O O O O O O O O O O O O O Hf Hf O O O O O O O O O Hf O O O O O O O O Hf O O O Hf O Hf O O Hf O Hf Hf Hf O O O Hf O O Hf Hf O O Hf O O Hf Hf O O O Hf Hf O O Hf Hf O Hf O O O O Hf Hf O O Hf O O Li O In In Li O Li O Li O O O O In In O", "tags": "1011110001110111010111011010011010000100011100000101010010010000010101112111121121112221222121112212112211222222221122221121211112112121121212211111111111111111", "positions_angstrom": [[3.055, 7.122, 11.271], [4.583, 10.281, 6.077], [5.597, 5.952, 10.896], [8.38, 2.158, 11.976], [9.055, 8.908, 11.893], [8.285, 3.869, 10.04], [7.96, 3.932, 8.462], [3.571, 0.845, 5.319], [2.392, 4.998, 7.581], [1.313, 1.607, 18.512], [4.883, 4.609, 10.41], [6.414, 4.562, 14.55], [2.43, 1.911, 5.836], [6.848, 2.075, 12.561], [4.652, 3.018, 10.431], [3.028, 0.454, 9.688], [4.439, 0.126, 7.68], [1.969, 2.101, 11.868], [9.932, 1.533, 7.335], [8.442, 5.212, 10.949], [9.513, 1.298, 11.219], [4.614, 6.876, 11.806], [4.771, 2.489, 8.857], [3.308, 10.149, 11.068], [5.756, 2.263, 11.327], [3.667, 1.329, 8.481], [3.035, 6.49, 9.77], [2.744, 3.464, 5.408], [8.448, 7.494, 6.634], [5.844, 6.946, 9.607], [6.657, 0.71, 13.35], [3.612, 7.319, 6.364], [2.188, 6.604, 12.518], [7.721, 10.218, 5.895], [0.664, 5.128, 5.715], [2.115, 6.365, 8.412], [6.062, 6.389, 8.102], [9.635, 10.406, 12.033], [2.249, 4.91, 5.956], [8.604, 1.15, 8.189], [9.87, 1.815, 5.731], [3.109, 2.804, 10.902], [9.91, 8.346, 10.561], [8.571, 6.323, 9.764], [9.361, 3.34, 5.394], [0.924, 1.578, 5.266], [7.606, 2.42, 8.004], [9.434, 7.773, 7.911], [8.337, 8.736, 5.593], [9.807, 7.247, 9.367], [4.711, 6.505, 7.242], [4.213, 1.688, 14.856], [7.852, 10.403, 7.508], [7.451, 8.739, 11.781], [9.651, 4.77, 6.137], [9.295, 4.494, 7.71], [0.666, 6.425, 9.122], [6.132, 10.405, 5.55], [3.072, 6.178, 5.308], [9.574, 5.352, 12.026], [4.128, 8.732, 5.778], [7.008, 7.414, 7.327], [8.808, 6.131, 5.803], [6.715, 4.896, 8.092], [2.352, 7.602, 7.373], [9.704, 8.136, 13.161], [8.712, 0.802, 5.152], [2.546, 8.688, 11.12], [2.51, 1.845, 7.463], [8.99, 0.887, 9.72], [6.976, 5.57, 11.574], [1.79, 2.994, 13.163], [8.011, 1.665, 22.165], [2.445, 6.893, 18.109], [7.691, -0.006, 18.019], [9.451, 3.367, 16.718], [3.781, 10.232, 16.599], [7.981, 3.416, 20.211], [3.832, 6.911, 16.573], [6.745, 4.046, 16.075], [0.327, 8.651, 22.238], [3.882, 8.602, 18.545], [6.329, 6.932, 16.632], [-0.415, 4.917, 14.638], [4.136, 5.153, 20.695], [8.015, 8.657, 22.174], [7.978, 10.404, 20.219], [1.448, 5.051, 18.041], [5.256, 3.407, 20.398], [2.766, 1.658, 22.177], [7.984, 6.915, 20.209], [3.881, 1.521, 18.481], [0.011, 6.91, 20.409], [2.539, 3.325, 18.119], [4.14, 3.432, 16.844], [9.178, 5.265, 18.457], [2.767, 8.648, 22.165], [6.725, 6.906, 21.791], [1.315, 8.656, 18.47], [9.391, 5.161, 20.696], [6.638, 8.719, 18.339], [9.135, 7.012, 16.427], [6.72, 3.411, 21.791], [2.732, 6.887, 20.217], [7.816, 6.906, 18.06], [2.461, 10.35, 18.146], [9.391, 8.656, 20.708], [2.726, 10.41, 20.22], [2.727, 3.398, 20.211], [2.765, 5.144, 22.171], [9.392, 1.659, 20.703], [0.325, 1.659, 22.233], [0.322, 5.159, 22.229], [6.723, 10.408, 21.799], [5.189, 8.625, 16.911], [0.502, 1.954, 11.135], [0.004, 3.409, 20.412], [1.476, 10.405, 21.808], [5.576, 8.654, 22.223], [0.005, 10.406, 20.425], [7.925, 3.512, 18.017], [5.179, 5.249, 17.028], [5.57, 5.158, 22.22], [1.12, 10.362, 16.531], [8.012, 5.165, 22.162], [0.081, 5.263, 16.469], [4.992, 1.43, 16.681], [6.636, 5.118, 18.396], [4.541, 8.514, 14.431], [1.475, 6.901, 21.802], [-0.102, 8.705, 16.996], [1.125, 7.135, 16.508], [4.135, 1.658, 20.701], [9.133, 8.63, 18.552], [5.573, 1.664, 22.224], [9.099, 1.645, 18.582], [2.09, 5.197, 15.03], [4.143, 8.652, 20.698], [-0.029, 1.597, 17.015], [5.251, 10.408, 20.414], [9.129, 10.432, 16.625], [1.475, 3.405, 21.8], [5.257, 6.903, 20.4], [3.871, 5.244, 18.599], [6.237, 8.884, 10.285], [7.026, 5.976, 14.148], [3.437, 6.634, 14.452], [5.864, 9.39, 13.108], [0.898, 4.741, 13.316], [2.577, 0.58, 12.205], [0.913, 8.015, 12.325], [6.672, 1.859, 17.861], [3.333, 10.512, 14.792], [6.293, 10.313, 16.427], [6.665, 3.376, 13.494], [1.496, 2.886, 16.358], [4.8, 4.942, 14.721], [8.952, 6.345, 13.853], [2.986, 3.342, 14.854], [4.858, 9.804, 11.28]]}, "run_times": ["melt and quench of 2 cells with the learned potential PET-MAD, 64 runs (160 atoms): 4,083 to 8,524 s each on 4 vCPUs (AMD EPYC).", "r²SCAN relaxation, 127 runs (160 atoms): 105 to 904 s each on 16 vCPUs (AMD EPYC, Intel Xeon).", "HSE06 single point, 4 runs (160 atoms): 442 to 1,433 s each on 16 vCPUs (AMD EPYC, Intel Xeon)."]}